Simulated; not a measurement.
{"formula": "Zr6NbAu5", "space_group": "Cmmm", "property": "electric field gradients and quadrupole couplings", "method": {"name": "r²SCAN", "program": "dft", "known_error": "These runs use's own PAW data, which differ from the ground state's."}, "notes": ["The gradients are for atoms at rest. Vzz is the tensor's principal value of largest size. A coupling is the size of eQVzz/h, for the isotope's tabulated quadrupole moment Q (Stone, IAEA, INDC(NDS)-0833, 2021). A site's number counts its element's sites in the structure's order.", "Spin–orbit coupling is left out, which can move the gradients at and beside Au. In our tests it moved some heavy elements' by next to nothing, and Bi's in Bi₂Se₃ by over half."], "caution": "Some of these results are doubtful; see the notes after them.", "structure": {"cell": {"a": 4.946, "b": 14.782, "c": 6.536}, "sites": [["Zr", "4k", 0, 0, 0.2533], ["Zr", "8n", 0, 0.3334, 0.2445], ["Nb", "2b", 0.5, 0, 0], ["Au", "2c", 0.5, 0, 0.5], ["Au", "4i", 0, 0.1552, 0], ["Au", "4j", 0, 0.1682, 0.5]], "relaxed_in": "r²SCAN", "starting_structure": "a calculated one from the Alexandria database"}, "values": {"sites": {"Zr1": {"Vzz_1e21_V_per_m2": -2.21, "asymmetry": 0.18, "isotope": "91Zr", "quadrupole_coupling_size_MHz": 9.41, "highest_NQR_line_MHz": 2.8}, "Zr2": {"Vzz_1e21_V_per_m2": -2.1, "asymmetry": 0.95, "isotope": "91Zr", "quadrupole_coupling_size_MHz": 8.93, "highest_NQR_line_MHz": 2.38}, "Nb": {"Vzz_1e21_V_per_m2": -0.84, "asymmetry": 0.16, "isotope": "93Nb", "quadrupole_coupling_size_MHz": 6.51, "highest_NQR_line_MHz": 1.08}, "Au1": {"Vzz_1e21_V_per_m2": -18.3, "asymmetry": 0.44, "Vzz_axis": "along c (towards a neighbouring Nb)", "isotope": "197Au", "quadrupole_coupling_size_MHz": 242, "highest_NQR_line_MHz": 125}, "Au2": {"Vzz_1e21_V_per_m2": 14.7, "asymmetry": 0.48, "Vzz_axis": "along c", "isotope": "197Au", "quadrupole_coupling_size_MHz": 194, "highest_NQR_line_MHz": 101}, "Au3": {"Vzz_1e21_V_per_m2": -2.19, "asymmetry": 0.03, "Vzz_axis": "along a", "isotope": "197Au", "quadrupole_coupling_size_MHz": 29.0, "highest_NQR_line_MHz": 14.5}}}, "ground_state": {"method": "r²SCAN", "program": "dft", "energy_above_hull_meV_per_atom": 80, "magnetic_order": "none"}, "notes_on_the_results": {"notes": ["At Au3, a coarser mesh of k-points changes the gradient by 21%.", "By Löwdin's projections in the DFT code, Au1's d orbitals hold 9.52 electrons, and dxy + dx²−y² − (dxz + dyz)/2 − dz² is +0.01, with z along the axis of Vzz; Au2's d orbitals hold 9.50 electrons, and dxy + dx²−y² − (dxz + dyz)/2 − dz² is −0.02, with z along the axis of Vzz; Au3's d orbitals hold 9.55 electrons, and dxy + dx²−y² − (dxz + dyz)/2 − dz² is 0.00, with z along the axis of Vzz. These counts move charge from anions to cations, so they compare only between sites with like neighbours, and to about 0.03 electron. A positive imbalance makes Vzz more positive, but uneven p orbitals, which aren't counted, often outweigh it.", "The gradient at Au1, Au2 and Au3 is less sure than the known error says. Those of linear gold(I) were 11 to 38% too small, and those of square-planar gold(III) up to 1.9 mm/s off, most of all where the measured one is near zero.", "At Zr1, Zr2 and Nb, a coarser mesh of k-points may change the gradient by up to a quarter, or by 0.04 × 10²¹ V/m² where it is small.", "Where the asymmetry is near 1, Vzz's sign and axis say little."]}, "run_times": {"this_property": ["r²SCAN single point with electric field gradients (12 atoms, 756 k-points): 2.2 min on 4 vCPUs (Intel Xeon).", "r²SCAN single point with electric field gradients on a coarser k-mesh as a check (12 atoms, 420 k-points): 83 s on 4 vCPUs (Intel Xeon).", "r²SCAN single point (12 atoms, 420 k-points): 20 s on 16 vCPUs (Intel Xeon).", "Together these used 20 vCPU-minutes."]}}